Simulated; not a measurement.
{"formula": "RbIn5S8", "space_group": "C2/m", "property": "point defect", "of": {"defect": "In vacancy", "site": ["In", "4i", 0.1484, 0, 0.4224]}, "method": {"name": "r²SCAN supercell at one k-point, searched from several starting structures in PBEsol, corrected for its size, and set against HSE06's band edges", "program": "VASP 6.6.1, with our DFT code for the band edges and the permittivity, and pydefect 0.10.1 for the correction", "known_error": "This sort of defect wasn't checked systematically, but donors' levels deeper than 0.1 eV were 0.4 eV from measured ones on average, and anion vacancies' 0.6 eV, and localised holes were up to 0.8 eV too deep; formation energies were 0.5 eV off for Schottky and Frenkel pairs, nearly all in halides, and a like calculation of neutral oxygen vacancies was 0.8 eV off."}, "notes": ["At a charge of −1 or above, the vacancy's holes can bond the anions around it in many ways. So further starting structures brought those anions together, or moved one towards the empty site. The most promising new structures, if any, were also relaxed in r²SCAN, and count where it finds them clearly lower. A still lower one isn't ruled out.", "The remaining notes are on the crystal's structure and ground state.", "The gap in r²SCAN is typically 20 to 30% too narrow, by our tests."], "caution": "Some of these results are doubtful; see the notes after them.", "structure": {"cell": {"a": 19.122, "b": 3.883, "c": 9.346, "beta": 103.11}, "sites": [["Rb", "2a", 0, 0, 0], ["In", "2d", 0, 0.5, 0.5], ["In", "4i", 0.1484, 0, 0.4224], ["In", "4i", 0.2111, 0, 0.8389], ["S", "4i", 0.0837, 0, 0.6313], ["S", "4i", 0.2634, 0, 0.3469], ["S", "4i", 0.3345, 0, 0.0209], ["S", "4i", 0.4264, 0, 0.705]], "relaxed_in": "r²SCAN", "starting_structure": "a calculated one from the Materials Project"}, "values": {"host_band_gap_eV": 2.33, "stable_charges": [3, 1, -3], "further_charges_may_be_stable": true, "transition_levels": [{"charges": "+3/+1", "above_valence_band_eV": 0.81, "below_conduction_band_eV": 1.52}, {"charges": "+1/-3", "above_valence_band_eV": 1.44, "below_conduction_band_eV": 0.89}], "formation_energy_with_fermi_level_at_valence_band_top_eV": {"+3": -1.28, "+2": -0.38, "+1": 0.34, "0": 2.32, "-1": 3.29, "-3": 6.1}, "formation_energy_with_fermi_level_in_mid_gap_eV": 1.51, "growth_for_these_energies": {"favours_the_defect": "most", "chemical_potentials_from_elements_at_0_K_eV": {"In": -1.92}, "in_equilibrium_with": ["elemental S", "solid RbIn₃S₅ from the Materials Project"]}, "opposite_growth": {"chemical_potentials_from_elements_at_0_K_eV": {"In": -0.49}, "in_equilibrium_with": ["solid RbIn₃S₅ from the Materials Project", "solid RbIn₇S₉ from OQMD"], "adds_to_formation_energy_eV": 1.43}}, "ground_state": {"method": "r²SCAN", "program": "our DFT code", "energy_above_hull_meV_per_atom": 0, "magnetic_order": "none"}, "notes_on_the_results": {"notes": ["Charges from +3 to −3 were calculated, in a supercell of 56 atoms whose images lie 11.2 Å apart. There, at one mean-value k-point, away from Γ, VASP relaxed 55 defect structures with PBEsol, and then, with r²SCAN, the best at each charge that the defect held. A relaxation stops, often at its first step in the second functional, once it is predicted to gain under 4 meV more in the first or 8 meV in the second, and that gain is counted. One that runs out of steps may have up to 50 meV left. The size correction (after Kumagai and Oba) uses a static permittivity of 16 to 29 by axis. Of three sites it is on the one that is lowest at a charge of −3, by 0.14 and 0.18 eV in PBEsol. Its other charges were started only there, and on another site its levels may differ.", "Aligned by the mean electrostatic potential, HSE06's valence-band top lies 0.36 eV below r²SCAN's, and its conduction-band bottom 0.05 eV above r²SCAN's, whose gap is 1.93 eV with the supercell's settings. Unless it is said below, a deep level stays put while those edges move, so its depth changes by that edge's shift.", "The level (+3/+1) takes more than one electron at once, but there the charge +2 lies 0.09 eV higher, so near that a negative U isn't shown. The level (+1/−3) takes more than one electron at once (negative U), and there the charge 0 lies 0.54 eV higher, −1 lies 0.07 eV higher and −2 lies 0.25 eV higher with its hole self-trapped (and its self-interaction taken out).", "At a charge of −3, its 4 nearest S (at first 2.46 to 2.54 Å away) move by up to 0.4 Å outwards. At a charge of +1, one S atom nearby moves 2.4 Å, into the empty site, and then has 2 S at 2.08 Å. At a charge of +3, one S atom nearby moves 2.9 Å, into the empty site, and then has 3 S at 2.07 Å.", "At a charge of −1 it or the atoms near it can rearrange, but the best such structure that was found misses being stable by 0.07 eV where it comes nearest: one S atom nearby moves 1.0 Å towards the site, and then has 1 S at 2.07 Å, while one other S atom moves 1.0 Å.", "The energy for the charge of −2 is that of a trapped hole, with its self-interaction taken out.", "The following capture's numbers are only for information, and aren't settled, since one of its two states is never stable. At a charge of −2 the defect can capture an electron from the conduction-band bottom, which frees 1.14 eV. The atoms then move, and give 0.61 eV to phonons, so the emission peaks at 0.53 eV. Of that relaxation, 0.23 eV is the correction for the cell's size, mostly for the ions' polarisation beyond it. The motion and its forces are only those within the cell. By the forces that set off that motion, the phonons' mean energy is 25 meV, and so the Huang–Rhys factor is 25. That makes the band 0.29 eV wide at half its height in the cold, and 0.43 eV at 300 K. The two states' parabolas cross 0.12 eV up, which is the classical barrier to capture without light. Any error in HSE06's gap passes into these energies. This capture is at the level (−2/−3), 1.19 eV above the valence-band top and 1.14 eV below the conduction-band bottom. That isn't among the levels above, since the state at a charge of −2 misses being stable by 0.25 eV where it comes nearest. In that state the hole traps itself. 58% of its orbital is on one S, with 25% in all on two more S nearby. The first S's 4 bonds to In, of 2.57 to 3.08 Å, change by between −0.03 and +0.28 Å. Stiff modes rule the phonons' mean energy, so the Huang–Rhys factor is a lower bound. In our tests in GaN, this method's emission peaks were 0.15 to 0.9 eV too low.", "With the Fermi level at the valence-band top, the formation energy is 4.91 eV at a charge of −2. By these runs that charge is never stable.", "With the Fermi level less than 0.43 eV above the valence-band top, or less than 0.30 eV below the conduction-band bottom, its energy is below zero, so it would form until it had pushed the Fermi level back.", "At a charge of +3 it has in effect become S on In's site beside a vacancy of S. No barrier to that change was calculated, so a plain vacancy may persist, with other levels. Only the nearest neighbours are listed, so longer bonds may be left out."]}, "run_times": {"this_property": ["Our DFT code, r²SCAN single point (14 atoms, 24 k-points): 11 s on 4 vCPUs (Intel Xeon).", "Our DFT code, HSE06 single point with band energies (14 atoms, 36 k-points, bands at 3 k-points): 2.3 min on 16 vCPUs (Intel Xeon).", "Our DFT code, r²SCAN single point with band energies (14 atoms, 60 k-points, bands at 4 k-points): 16 s on 4 vCPUs (Intel Xeon).", "Our DFT code, r²SCAN DFPT Γ-point phonons, permittivity and Born charges with their ground state (14 atoms, 60 k-points, further k-points of its own for the field's response): 54 s on 16 vCPUs (AMD EPYC).", "Our DFT code, r²SCAN DFPT Γ-point phonons with their ground state (14 atoms, 192 k-points): 65 s on 16 vCPUs (AMD EPYC).", "pydefect, finite-size charge corrections, 72 runs: 1 to 6 s each on 4 vCPUs, summing to 2.8 min.", "Its runs, timed or not, include those on the perfect crystal, and any on an element, but not those behind its hull of competing phases."]}}